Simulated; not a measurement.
{"formula": "HfO(SO4)", "space_group": "C2/c", "property": "spin–orbit splittings at the band edges", "method": {"name": "r²SCAN with spin–orbit coupling", "program": "dft", "known_error": "In our tests on 11 semiconductors with no atom heavier than tellurium, r²SCAN's split-off energies were typically 5% under the measured ones (in Carrier and Wei, arXiv:cond-mat/0403409), while its gaps are usually too narrow, and its spin splittings have had only one test against measurement (Sakano et al., arXiv:1205.3005)."}, "notes": ["The bands, and so the gap, were made self-consistent with spin–orbit coupling, with no atom moved.", "The crystal has an inversion, which with time reversal keeps every level twofold, so no band's spins are split.", "Coordinates of k are in the reciprocal axes of the conventional cell.", "The remaining notes are on the crystal's structure and ground state.", "The gap in r²SCAN is typically 20 to 30% too narrow, by our tests."], "caution": "The crystal's structure or ground state is in some doubt; see the notes after the results.", "values": {"r²SCAN_gap_without_the_coupling_eV": 5.16, "r²SCAN_gap_with_the_coupling_eV": 5.12, "valence_top_at": "zone-boundary point k = (0, 1, 0)", "conduction_bottom_at": "Γ", "valence_spin_splitting_meV": 0, "valence_spin_splitting_coefficient_α_eV_Å": 0, "conduction_spin_splitting_meV": 0, "conduction_spin_splitting_coefficient_α_eV_Å": 0}, "structure": {"cell": {"a": 5.334, "b": 14.388, "c": 9.853, "beta": 91.62}, "sites": [["Hf", "4c", 0.25, 0.25, 0], ["Hf", "4e", 0, 0.0835, 0.25], ["S", "8f", 0.2525, 0.1077, 0.5708], ["O", "8f", -0.0029, 0.3498, 0.416], ["O", "8f", 0.0627, 0.1817, 0.5902], ["O", "8f", 0.2129, 0.1692, 0.1609], ["O", "8f", 0.2199, 0.066, 0.4338], ["O", "8f", 0.2278, 0.0367, 0.6747]], "relaxed_in": "r²SCAN", "starting_structure": "a guess, made by putting other elements into another crystal's structure, and relaxing or resizing it with learned potentials"}, "ground_state": {"method": "r²SCAN", "program": "dft", "energy_above_hull_meV_per_atom": 18, "magnetic_order": "none"}, "notes_on_the_results": {"notes": ["Without the coupling, neither edge is a threefold level that lies clear of the other bands, so no split-off energy is given.", "The remaining notes are on the crystal's structure and ground state.", "Another structure of this formula, one built by analogy with a form of TiSO₅, in space group Pnma, lies 10 meV per atom below the crystal."]}, "run_times": {"this_property": ["r²SCAN+SOC single point with band energies (28 atoms, 30 k-points, with a search for the band edges over many further k-points): 33 s on 16 vCPUs (AMD EPYC)."]}}